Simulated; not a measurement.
{"formula": "Ta2Ga2Al", "space_group": "C2/c", "property": "relaxed structure and formation energy", "method": {"name": "r²SCAN", "program": "dft", "known_error": "On alloys and other crystals with few anions or none in our tests, it missed measured formation enthalpies by 0.05 eV per atom and volumes by 1.5% on average. Its competing phases and elements may have used any of our builds. Put on one zero, their energies agreed within 0.13 meV per atom in nine of ten, but about one magnetic run in fifty ended in another state."}, "notes": ["A learned potential took the relaxation's first steps, and DFT finished it. No distortion of lower symmetry was looked for, except any that an order of spins or orbitals brings, so the crystal may be unstable against one.", "The values with spin–orbit coupling rest on a further run, with no atom moved. All the others leave it out.", "The hull is built from a list of measured and predicted phases of these elements, in the same method. Most of those were relaxed by a learned potential and then loosely by DFT, which in a few left the potential's cell as it was.", "In our tests the cohesive energies of 22 transition metals missed by 0.4 eV per atom on average, and a compound carries its elements' errors in proportion.", "The states at the Fermi level are averaged over about 0.1 eV.", "The formation energy is relative to bcc Ta, α-Ga and fcc Al.", "Our list of phases has no other structure of this formula, so none was compared."], "structure": {"cell": {"a": 9.077, "b": 5.181, "c": 6.999, "beta": 106.61}, "sites": [["Ta", "8f", 0.1639, 0.1372, 0.1389], ["Ga", "8f", 0.1248, 0.363, 0.4825], ["Al", "4e", 0, 0.7442, 0.25]], "relaxed_in": "r²SCAN", "before_relaxation": {"source": "a calculated one from the Alexandria database", "space_group": "C2/c", "cell": {"a": 9.17, "b": 5.232, "c": 7.04, "beta": 106.88}, "sites": [["Ta", "8f", 0.1658, 0.1379, 0.138], ["Ga", "8f", 0.123, 0.3623, 0.4798], ["Al", "4e", 0, 0.7548, 0.25]]}}, "values": {"formation_energy_eV_per_atom": -0.256, "energy_above_hull_meV_per_atom": 80, "cohesive_energy_eV_per_atom": 5.29, "band_gap_eV": 0.0, "states_at_fermi_level_per_eV_per_atom": 0.41, "unenhanced_sommerfeld_coefficient_mJ_per_K2_per_mol_of_atoms": 0.96, "density_g_per_cm3": 11.13, "volume_Å3_per_atom": 15.77, "magnetic_order": "none", "formation_energy_with_spin_orbit_eV_per_atom": -0.257, "band_gap_with_spin_orbit_eV": 0.0, "states_at_fermi_level_with_spin_orbit_per_eV_per_atom": 0.41, "dimensions_of_bonding": 3, "is_polar": false, "nearest_neighbours_Å": {"Ga–Al": 2.51, "Ga–Ga": 2.51, "Ta–Ga": 2.71}, "neighbours": {"Ta": "6 Ga at 2.71 to 2.80 Å, 3 Al (1 at 2.76, 1 at 2.77 and 1 at 2.98 Å) and 4 Ta (1 at 3.05, 2 at 3.19 and 1 at 3.37 Å)", "Ga": "2 Ga at 2.51 and 2.74 Å, 2 Al at 2.51 and 2.60 Å and 6 Ta at 2.71 to 2.80 Å", "Al": "4 Ga (2 at 2.51 and 2 at 2.60 Å) and 6 Ta (2 at 2.76, 2 at 2.77 and 2 at 2.98 Å)"}, "lowest_mixture_of_other_formulas": [{"formula": "Ta3Ga2", "space_group": "P4/mbm", "share_of_atoms": 0.429, "formation_energy_eV_per_atom": -0.364, "structure_is_from": "the Materials Project"}, {"formula": "TaGa2Al", "space_group": "I-4m2", "share_of_atoms": 0.343, "formation_energy_eV_per_atom": -0.292, "structure_is_from": "Alexandria"}, {"formula": "TaGaAl2", "space_group": "I4/mmm", "share_of_atoms": 0.229, "formation_energy_eV_per_atom": -0.349, "structure_is_from": "OQMD"}], "energy_above_that_mixture_meV_per_atom": 80}, "notes_on_the_results": {"notes": ["No lower state came from starting with parallel or opposed spins."]}, "run_times": {"relaxation_and_ground_state": ["The learned potential PET-MAD, first guess at the structure, which DFT may not use (10 atoms): 12 s on 4 vCPUs (AMD EPYC).", "r²SCAN single point, 2 runs (10 atoms): 10 s (200 k-points, light settings) and 13 s (72 k-points, spin-polarised) on 4 vCPUs (AMD EPYC).", "r²SCAN single point, 9 runs: from 8 s (10 atoms, 200 k-points, spin-polarised, light settings) to 14 s (20 atoms, 100 k-points, spin-polarised, light settings) on 16 vCPUs (AMD EPYC), summing to 89 s.", "r²SCAN relaxation (10 atoms, 245 k-points, 7 steps): 16 s on 16 vCPUs (AMD EPYC).", "r²SCAN single point with band energies (10 atoms, 300 k-points, bands at 447 k-points): 12 s on 16 vCPUs (AMD EPYC).", "r²SCAN single point with density of states (10 atoms, 135 k-points, 1,080-point k-mesh for the density of states): 13 s on 16 vCPUs (AMD EPYC).", "r²SCAN+SOC single point with density of states (10 atoms, 135 k-points, 1,080-point k-mesh for the density of states): 30 s on 16 vCPUs (AMD EPYC).", "Together these used 45 vCPU-minutes."]}}